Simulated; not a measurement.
{"formula": "Na2Ti2Bi2O", "space_group": "I4/mmm", "property": "relaxed structure and formation energy", "method": {"name": "r²SCAN", "program": "our DFT code", "known_error": "On compounds other than oxides and halides in our tests, it missed measured formation enthalpies by 0.06 eV per atom and volumes by 1.6% on average. Its competing phases and elements may have used any of our builds. Put on one zero, their energies agreed within 0.13 meV per atom in nine of ten, but about one magnetic run in fifty ended in another state."}, "notes": ["A learned potential took the relaxation's first steps, and DFT finished it. No distortion of lower symmetry was looked for, except any that an order of spins or orbitals brings, so the crystal may be unstable against one.", "The hull is built from a list of measured and predicted phases of these elements, in the same method. Most of those were relaxed by a learned potential and then loosely by DFT, which in a few left the potential's cell as it was.", "In our tests the cohesive energies of 22 transition metals missed by 0.4 eV per atom on average, and a compound carries its elements' errors in proportion.", "Without spin–orbit coupling, which lowers free atoms of Tl, Pb, Bi and Po, the cohesive energy is too high.", "Our list of phases has no other structure of this formula, so none was compared.", "r²SCAN can give a metal moments that are too large, or that the real one lacks, and can choose the wrong order."], "caution": "Some of these results are doubtful; see the notes after them.", "structure": {"cell": {"a": 4.196, "c": 16.968}, "sites": [["Na", "4e", 0, 0, 0.1807], ["Ti", "4c", 0, 0.5, 0], ["Bi", "4e", 0, 0, 0.3769], ["O", "2a", 0, 0, 0]], "relaxed_in": "r²SCAN", "before_relaxation": {"source": "a calculated one, made by putting other elements into a structure from the Materials Project or the Crystallography Open Database and relaxing it with the learned potential PET-OMat", "space_group": "I4/mmm", "cell": {"a": 4.173, "c": 17.429}, "sites": [["Na", "4e", 0, 0, 0.1842], ["Ti", "4c", 0, 0.5, 0], ["Bi", "4e", 0, 0, 0.3773], ["O", "2a", 0, 0, 0]]}}, "values": {"formation_energy_eV_per_atom": -1.109, "energy_above_hull_meV_per_atom": 0, "cohesive_energy_eV_per_atom": 3.81, "band_gap_eV": 0.0, "states_at_fermi_level_per_eV_per_atom": 0.25, "unenhanced_sommerfeld_coefficient_mJ_per_K2_per_mol_of_atoms": 0.59, "density_g_per_cm3": 6.4, "volume_Å3_per_atom": 21.34, "magnetic_order": "antiferromagnetic", "kind_of_order_is_decided_in_this_method": true, "net_moment_μB_per_formula_unit": 0.0, "formation_energy_with_spin_orbit_eV_per_atom": -1.098, "band_gap_with_spin_orbit_eV": 0.0, "states_at_fermi_level_with_spin_orbit_per_eV_per_atom": null, "dimensions_of_bonding": 3, "is_polar": false, "nearest_neighbours_Å": {"Ti–O": 2.1, "Ti–Bi": 2.96, "Na–O": 3.07}, "neighbours": {"Na": "1 O at 3.07 Å and 5 Bi (4 at 3.12 and 1 at 3.33 Å)", "Ti": "2 O at 2.10 Å (180° apart), 4 Bi at 2.96 Å and 4 Ti at 2.97 Å", "Bi": "4 Ti at 2.96 Å and 5 Na (4 at 3.12 and 1 at 3.33 Å)", "O": "4 Ti at 2.10 Å and 2 Na at 3.07 Å [OTi₄ square]"}, "shortest_distances_of_other_pairs_Å": {"Na–Ti": 3.72, "Na–Na": 3.79}, "lowest_mixture_of_other_formulas": [{"formula": "Na8TiBi4", "space_group": "Fd-3m", "share_of_atoms": 0.371, "formation_energy_eV_per_atom": -0.493, "structure_is_by_analogy": true}, {"formula": "NaTi3Bi4", "space_group": "Fmmm", "share_of_atoms": 0.305, "formation_energy_eV_per_atom": -0.312, "structure_is_by_analogy": true}, {"formula": "TiO", "space_group": "P-62m", "share_of_atoms": 0.286, "formation_energy_eV_per_atom": -2.804, "structure_is_from": "the Materials Project"}, {"formula": "NaBi", "space_group": "P4/mmm", "share_of_atoms": 0.038, "formation_energy_eV_per_atom": -0.387, "structure_is_from": "the Materials Project"}], "energy_above_that_mixture_meV_per_atom": -15}, "notes_on_the_results": {"notes": ["The values with spin–orbit coupling rest on a further run, with no atom moved and the spins started along c. All the others leave it out. In our tests on six compounds, our DFT code and VASP differed by 0.01 eV per atom on average in the coupling's effect on the formation energy. The states vary steeply with energy near the Fermi level, so their average can be far from the density at that level itself.", "The states at the Fermi level are averaged over about 0.1 eV. Its bands overlap so little that this average may be what gives it most of them, so they and the Sommerfeld coefficient are only rough.", "The formation energy is relative to bcc Na, ω-Ti (lower in r²SCAN than its usual form), rhombohedral Bi and O₂ molecules.", "The relaxed crystal is itself among the listed phases, one from our own calculations.", "In its magnetic order, a distortion shifts atoms by up to 0.03 Å, which is averaged out in the structure that is given.", "It has no gap, as the valence and conduction bands overlap, by at least 0.20 eV.", "With spin–orbit coupling it has no gap, as the valence and conduction bands overlap by at least 0.11 eV. Without it there is none, as they overlap by at least 0.20 eV. The two overlaps come from different k-points, so a change in them needn't all be the coupling's."]}, "run_times": {"relaxation_and_ground_state": ["Our DFT code, r²SCAN single point, 8 runs: from 3 s (7 atoms, 243 k-points, light settings) to 11 s (7 atoms, 576 k-points, spin-polarised) on 4 vCPUs (AMD EPYC), summing to 60 s.", "Our DFT code, r²SCAN single point, 8 runs (spin-polarised): from 5 s (14 atoms, 144 k-points, light settings) to 23 s (28 atoms, 144 k-points) on 16 vCPUs (AMD EPYC), summing to 90 s.", "Our DFT code, r²SCAN relaxation, 3 runs (spin-polarised): from 6 s (7 atoms, 243 k-points, 5 steps) to 21 s (28 atoms, 75 k-points, 5 steps) on 16 vCPUs (AMD EPYC), summing to 39 s.", "Our DFT code, r²SCAN single point with band energies, 3 runs (28 atoms, 144 k-points, spin-polarised): from 54 s (bands at 51 k-points) to 70 s (bands at 125 k-points) on 16 vCPUs (AMD EPYC), summing to 3.0 min.", "Our DFT code, r²SCAN single point with density of states (28 atoms, 45 k-points, 360-point k-mesh for the density of states, spin-polarised): 49 s on 16 vCPUs (AMD EPYC).", "Our DFT code, r²SCAN+SOC single point with density of states (28 atoms, 45 k-points, 360-point k-mesh for the density of states): 2.2 min on 16 vCPUs (AMD EPYC).", "Our DFT code, r²SCAN+SOC single point with band energies (28 atoms, 45 k-points, bands at 12 k-points): 53 s on 16 vCPUs (AMD EPYC).", "Together these used 2.5 vCPU-hours."]}}